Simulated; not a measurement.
{"material": "Si₀.₈₇₅Sn₀.₁₂₅/Ge on Ge(110)", "family": "junctions of silicon, germanium and tin", "design": {"substrate": "Ge", "face": "110", "first": "Si0.875Sn0.125", "second": "Ge"}, "junction": "Si₀.₈₇₅Sn₀.₁₂₅/Ge on Ge(110)", "substrate": "Ge", "face": "110", "method": "VASP. Each layer is strained to the substrate's lattice and relaxed in r²SCAN+rVV10. Its band edges are HSE06's, plus the shift that spin–orbit coupling gives the valence edge in r²SCAN. A superlattice of the two, relaxed in r²SCAN, lines them up. An alloy's conduction edge is the centre of its lowest unfolded valley. Its valence edge comes from the centre of its cell's three top levels, split again by the standard three-band formula, with its parents' calculated splitting under this strain and the cell's own strength of spin–orbit coupling.", "check_against_measurements": {"summary": "Against 19 measured junctions on (001), the barrier for holes missed by 0.10 eV on average, which passed narrowly. Most were measured by only one laboratory each, 17 have pure silicon as one side, and only three differ in tin, by up to 10%. The four barriers for electrons all join silicon to alloys with at most 35% germanium, so those in germanium-rich or tin alloys are unchecked, as are junctions of germanium with its tin alloys, the (110) face and the gaps.", "properties": {"barrier for holes": {"bar": "met", "least_change_taken_as_resolved": "0.2 eV"}, "barrier for electrons": {"bar": "missed, with only four measured junctions against the six needed, though those were 0.05 eV off on average", "least_change_taken_as_resolved": "0.2 eV"}}}, "limits": "The atoms are at rest and the interfaces abrupt. Each layer is taken as coherent and uniform, whether or not it could be grown so. This method's gaps are mostly too small, by up to about 0.3 eV in cubic III–V compounds, 0.5 in cubic II–VI ones and 0.9 in ZnO, so it can close a narrow gap that is really open. Against the centre of the top levels in cells of 256 atoms, in r²SCAN without spin–orbit coupling, an alloy's valence edge was mostly within 0.04 eV, but up to 0.12 too low in alloys of very unlike anions, whose highest, partly localised level lay up to 0.18 above it. The small cell also mixes the valleys, so the conduction edge can lie 0.3 eV above the cell's lowest level, and is then uncertain by about 0.1.", "definition": "A barrier is the step in energy that a carrier meets in passing from the first layer into the second, as the mean of the superlattice's two interfaces. For electrons it is the second layer's conduction edge less the first's, and for holes the first layer's valence edge less the second's.", "barriers_eV": {"HSE06": {"electrons": 0.307, "holes": -0.341}, "HSE06 with spin–orbit coupling": {"electrons": 0.307, "holes": -0.408}}, "alignment_as_calculated": "of type II, with electrons in the first layer and holes in the second, whose edges lie 0.41 eV apart", "first_layer": {"material": "Si0.875Sn0.125", "cell": "one special quasirandom structure of 32 atoms", "unstrained_a_by_Vegards_law_A": 5.569, "mean_strain_in_plane_percent": 1.45, "strain_along_growth_axis_percent": -0.72, "mean_tensile_stress_in_plane_GPa": 3.0, "mean_bond_lengths_A": {"Si–Si": 2.392, "Si–Sn": 2.552, "Sn–Sn": 2.715}, "band_gap_eV": {"HSE06": 0.845, "HSE06 with spin–orbit coupling": 0.817}, "HSE06_valleys_above_conduction_edge_eV": {"X": [0.07, 0.1, 0.0], "Δ": [0.02, 0.02, 0.0], "L": [0.56, 0.54, 0.79, 0.77], "Γ": [1.56]}, "splitting_of_top_two_valence_bands_from_its_parents_under_this_strain_eV": 0.147, "small_cells_own_highest_level_above_the_valence_edge_eV": 0.01, "structure_before_relaxing": {"cell_A": [[7.99, 0.0, 0.0], [0.0, 11.3, 0.0], [0.0, 0.0, 7.808]], "symbols": ["Si", "Si", "Si", "Si", "Si", "Si", "Si", "Sn", "Si", "Si", "Si", "Si", "Si", "Sn", "Si", "Sn", "Si", "Si", "Si", "Si", "Si", "Si", "Si", "Si", "Si", "Si", "Si", "Si", "Si", "Si", "Sn", "Si"], "positions_A": [[0.0, 0.0, 0.976], [0.0, 1.412, 2.928], [1.998, 2.825, 2.928], [1.998, 4.238, 0.976], [0.0, 0.0, 4.88], [0.0, 1.412, 6.832], [1.998, 2.825, 6.832], [1.998, 4.238, 4.88], [0.0, 5.65, 0.976], [0.0, 7.062, 2.928], [1.998, 8.475, 2.928], [1.998, 9.888, 0.976], [0.0, 5.65, 4.88], [0.0, 7.062, 6.832], [1.998, 8.475, 6.832], [1.998, 9.888, 4.88], [3.995, 0.0, 0.976], [3.995, 1.412, 2.928], [5.993, 2.825, 2.928], [5.993, 4.238, 0.976], [3.995, 0.0, 4.88], [3.995, 1.412, 6.832], [5.993, 2.825, 6.832], [5.993, 4.238, 4.88], [3.995, 5.65, 0.976], [3.995, 7.062, 2.928], [5.993, 8.475, 2.928], [5.993, 9.888, 0.976], [3.995, 5.65, 4.88], [3.995, 7.062, 6.832], [5.993, 8.475, 6.832], [5.993, 9.888, 4.88]]}, "structure_after_relaxing": {"cell_A": [[7.99, 0.0, 0.0], [0.0, 11.3, 0.0], [0.0, 0.0, 7.819]], "symbols": ["Si", "Si", "Si", "Si", "Si", "Si", "Si", "Sn", "Si", "Si", "Si", "Si", "Si", "Sn", "Si", "Sn", "Si", "Si", "Si", "Si", "Si", "Si", "Si", "Si", "Si", "Si", "Si", "Si", "Si", "Si", "Sn", "Si"], "positions_A": [[0.002, -0.006, 0.999], [-0.017, 1.445, 2.895], [2.011, 2.693, 2.822], [2.011, 4.175, 1.018], [-0.089, 0.121, 4.867], [-0.037, 1.421, 6.88], [1.995, 2.722, 6.954], [2.007, 4.2, 4.852], [-0.007, 5.484, 1.106], [-0.041, 7.059, 2.881], [1.995, 8.362, 2.826], [2.026, 9.898, 1.008], [-0.117, 5.618, 4.743], [0.07, 6.976, 6.874], [2.126, 8.455, 6.962], [2.019, 9.918, 4.871], [4.006, 0.017, 1.021], [4.009, 1.449, 2.895], [5.968, 2.821, 2.909], [5.975, 4.213, 0.998], [4.091, 0.146, 4.85], [4.03, 1.422, 6.881], [5.991, 2.846, 6.865], [5.964, 4.224, 4.864], [4.0, 5.584, 1.005], [4.028, 7.072, 2.897], [5.99, 8.509, 2.901], [5.985, 10.024, 1.107], [4.085, 5.716, 4.87], [3.94, 6.971, 6.885], [5.888, 8.605, 6.848], [5.981, 10.036, 4.744]]}}, "second_layer": {"material": "Ge", "cell": "four atoms", "unstrained_a_by_Vegards_law_A": 5.65, "mean_strain_in_plane_percent": 0.0, "strain_along_growth_axis_percent": -0.0, "mean_tensile_stress_in_plane_GPa": -0.1, "mean_bond_lengths_A": {"Ge–Ge": 2.447}, "band_gap_eV": {"HSE06": 0.812, "HSE06 with spin–orbit coupling": 0.716}, "HSE06_valleys_above_conduction_edge_eV": {"L": [-0.0, -0.0, 0.0, 0.0], "Γ": [0.09], "Δ": [0.24, 0.24, 0.24], "X": [0.44, 0.44, 0.44]}, "r2SCAN_splitting_of_top_two_valence_bands_eV": 0.0, "structure_before_relaxing": {"cell_A": [[3.995, 0.0, 0.0], [0.0, 5.65, 0.0], [0.0, 0.0, 3.995]], "symbols": ["Ge", "Ge", "Ge", "Ge"], "positions_A": [[0.0, 0.0, 0.999], [0.0, 1.412, 2.996], [1.998, 2.825, 2.996], [1.998, 4.238, 0.999]]}, "structure_after_relaxing": {"cell_A": [[3.995, 0.0, 0.0], [0.0, 5.65, 0.0], [0.0, 0.0, 3.995]], "symbols": ["Ge", "Ge", "Ge", "Ge"], "positions_A": [[0.0, 0.0, 0.999], [0.0, 1.412, 2.996], [1.998, 2.825, 2.996], [1.998, 4.238, 0.999]]}}, "superlattice_before_relaxing": {"cell_A": [[7.99, 0.0, 0.0], [0.0, 11.3, 0.0], [0.0, 0.0, 31.618]], "symbols": ["Si", "Si", "Si", "Si", "Si", "Si", "Si", "Sn", "Si", "Si", "Si", "Si", "Si", "Sn", "Si", "Sn", "Si", "Si", "Si", "Si", "Si", "Si", "Si", "Si", "Si", "Si", "Si", "Si", "Si", "Si", "Sn", "Si", "Si", "Si", "Si", "Si", "Si", "Si", "Si", "Sn", "Si", "Si", "Si", "Si", "Si", "Sn", "Si", "Sn", "Si", "Si", "Si", "Si", "Si", "Si", "Si", "Si", "Si", "Si", "Si", "Si", "Si", "Si", "Sn", "Si", "Ge", "Ge", "Ge", "Ge", "Ge", "Ge", "Ge", "Ge", "Ge", "Ge", "Ge", "Ge", "Ge", "Ge", "Ge", "Ge", "Ge", "Ge", "Ge", "Ge", "Ge", "Ge", "Ge", "Ge", "Ge", "Ge", "Ge", "Ge", "Ge", "Ge", "Ge", "Ge", "Ge", "Ge", "Ge", "Ge", "Ge", "Ge", "Ge", "Ge", "Ge", "Ge", "Ge", "Ge", "Ge", "Ge", "Ge", "Ge", "Ge", "Ge", "Ge", "Ge", "Ge", "Ge", "Ge", "Ge", "Ge", "Ge", "Ge", "Ge", "Ge", "Ge", "Ge", "Ge"], "positions_A": [[0.002, 11.294, 0.999], [7.973, 1.445, 2.895], [2.011, 2.693, 2.822], [2.011, 4.175, 1.018], [7.901, 0.121, 4.867], [7.953, 1.421, 6.88], [1.995, 2.722, 6.954], [2.007, 4.2, 4.852], [7.984, 5.484, 1.106], [7.949, 7.059, 2.881], [1.995, 8.362, 2.826], [2.026, 9.898, 1.008], [7.874, 5.618, 4.743], [0.07, 6.976, 6.874], [2.126, 8.455, 6.962], [2.019, 9.918, 4.871], [4.006, 0.017, 1.021], [4.009, 1.449, 2.895], [5.968, 2.821, 2.909], [5.975, 4.213, 0.998], [4.091, 0.146, 4.85], [4.03, 1.422, 6.881], [5.991, 2.846, 6.865], [5.964, 4.224, 4.864], [4.0, 5.584, 1.005], [4.028, 7.072, 2.897], [5.99, 8.509, 2.901], [5.985, 10.024, 1.107], [4.085, 5.716, 4.87], [3.94, 6.971, 6.885], [5.888, 8.605, 6.848], [5.981, 10.036, 4.744], [0.002, 11.294, 8.818], [7.973, 1.445, 10.714], [2.011, 2.693, 10.64], [2.011, 4.175, 8.837], [7.901, 0.121, 12.686], [7.953, 1.421, 14.699], [1.995, 2.722, 14.772], [2.007, 4.2, 12.671], [7.984, 5.484, 8.925], [7.949, 7.059, 10.7], [1.995, 8.362, 10.645], [2.026, 9.898, 8.827], [7.874, 5.618, 12.562], [0.07, 6.976, 14.693], [2.126, 8.455, 14.781], [2.019, 9.918, 12.689], [4.006, 0.017, 8.839], [4.009, 1.449, 10.714], [5.968, 2.821, 10.728], [5.975, 4.213, 8.817], [4.091, 0.146, 12.669], [4.03, 1.422, 14.7], [5.991, 2.846, 14.684], [5.964, 4.224, 12.683], [4.0, 5.584, 8.824], [4.028, 7.072, 10.716], [5.99, 8.509, 10.72], [5.985, 10.024, 8.926], [4.085, 5.716, 12.689], [3.94, 6.971, 14.704], [5.888, 8.605, 14.667], [5.981, 10.036, 12.563], [7.99, 0.0, 16.636], [7.99, 1.412, 18.634], [1.998, 2.825, 18.634], [1.998, 4.238, 16.636], [7.99, 0.0, 20.632], [7.99, 1.412, 22.629], [1.998, 2.825, 22.629], [1.998, 4.238, 20.632], [7.99, 0.0, 24.627], [7.99, 1.412, 26.624], [1.998, 2.825, 26.624], [1.998, 4.238, 24.627], [7.99, 0.0, 28.622], [7.99, 1.412, 30.619], [1.998, 2.825, 30.619], [1.998, 4.238, 28.622], [7.99, 5.65, 16.636], [7.99, 7.062, 18.634], [1.998, 8.475, 18.634], [1.998, 9.888, 16.636], [7.99, 5.65, 20.632], [7.99, 7.062, 22.629], [1.998, 8.475, 22.629], [1.998, 9.888, 20.632], [7.99, 5.65, 24.627], [7.99, 7.062, 26.624], [1.998, 8.475, 26.624], [1.998, 9.888, 24.627], [7.99, 5.65, 28.622], [7.99, 7.062, 30.619], [1.998, 8.475, 30.619], [1.998, 9.888, 28.622], [3.995, 0.0, 16.636], [3.995, 1.412, 18.634], [5.993, 2.825, 18.634], [5.993, 4.238, 16.636], [3.995, 0.0, 20.632], [3.995, 1.412, 22.629], [5.993, 2.825, 22.629], [5.993, 4.238, 20.632], [3.995, 0.0, 24.627], [3.995, 1.412, 26.624], [5.993, 2.825, 26.624], [5.993, 4.238, 24.627], [3.995, 0.0, 28.622], [3.995, 1.412, 30.619], [5.993, 2.825, 30.619], [5.993, 4.238, 28.622], [3.995, 5.65, 16.636], [3.995, 7.062, 18.634], [5.993, 8.475, 18.634], [5.993, 9.888, 16.636], [3.995, 5.65, 20.632], [3.995, 7.062, 22.629], [5.993, 8.475, 22.629], [5.993, 9.888, 20.632], [3.995, 5.65, 24.627], [3.995, 7.062, 26.624], [5.993, 8.475, 26.624], [5.993, 9.888, 24.627], [3.995, 5.65, 28.622], [3.995, 7.062, 30.619], [5.993, 8.475, 30.619], [5.993, 9.888, 28.622]]}, "superlattice_after_relaxing": {"cell_A": [[7.99, 0.0, 0.0], [0.0, 11.3, 0.0], [0.0, 0.0, 31.618]], "symbols": ["Si", "Si", "Si", "Si", "Si", "Si", "Si", "Sn", "Si", "Si", "Si", "Si", "Si", "Sn", "Si", "Sn", "Si", "Si", "Si", "Si", "Si", "Si", "Si", "Si", "Si", "Si", "Si", "Si", "Si", "Si", "Sn", "Si", "Si", "Si", "Si", "Si", "Si", "Si", "Si", "Sn", "Si", "Si", "Si", "Si", "Si", "Sn", "Si", "Sn", "Si", "Si", "Si", "Si", "Si", "Si", "Si", "Si", "Si", "Si", "Si", "Si", "Si", "Si", "Sn", "Si", "Ge", "Ge", "Ge", "Ge", "Ge", "Ge", "Ge", "Ge", "Ge", "Ge", "Ge", "Ge", "Ge", "Ge", "Ge", "Ge", "Ge", "Ge", "Ge", "Ge", "Ge", "Ge", "Ge", "Ge", "Ge", "Ge", "Ge", "Ge", "Ge", "Ge", "Ge", "Ge", "Ge", "Ge", "Ge", "Ge", "Ge", "Ge", "Ge", "Ge", "Ge", "Ge", "Ge", "Ge", "Ge", "Ge", "Ge", "Ge", "Ge", "Ge", "Ge", "Ge", "Ge", "Ge", "Ge", "Ge", "Ge", "Ge", "Ge", "Ge", "Ge", "Ge", "Ge", "Ge"], "positions_A": [[-0.019, 11.247, 1.038], [7.952, 1.451, 2.879], [1.997, 2.701, 2.732], [1.989, 4.285, 0.991], [7.898, 0.144, 4.852], [7.951, 1.435, 6.859], [1.992, 2.733, 6.922], [2.01, 4.182, 4.798], [7.97, 5.625, 0.996], [7.937, 7.086, 2.858], [1.989, 8.359, 2.817], [1.988, 9.896, 1.015], [7.876, 5.604, 4.69], [0.073, 6.985, 6.815], [2.126, 8.471, 6.925], [2.019, 9.946, 4.838], [4.0, -0.066, 1.02], [4.018, 1.454, 2.836], [5.974, 2.848, 2.889], [5.989, 4.279, 1.009], [4.084, 0.185, 4.816], [4.028, 1.439, 6.854], [5.99, 2.857, 6.843], [5.958, 4.228, 4.849], [4.004, 5.619, 1.04], [4.029, 7.089, 2.915], [5.983, 8.52, 2.873], [5.988, 9.904, 0.972], [4.079, 5.714, 4.86], [3.935, 6.982, 6.858], [5.887, 8.615, 6.79], [5.971, 10.074, 4.694], [0.0, 11.302, 8.781], [7.975, 1.456, 10.666], [2.011, 2.709, 10.605], [2.009, 4.194, 8.801], [7.901, 0.123, 12.625], [7.95, 1.445, 14.605], [1.998, 2.701, 14.717], [2.01, 4.22, 12.642], [7.983, 5.505, 8.879], [7.952, 7.074, 10.66], [1.996, 8.374, 10.609], [2.024, 9.91, 8.792], [7.875, 5.631, 12.522], [0.064, 6.996, 14.653], [2.132, 8.438, 14.73], [2.019, 9.929, 12.656], [4.006, 0.024, 8.798], [4.009, 1.461, 10.665], [5.97, 2.831, 10.681], [5.975, 4.231, 8.781], [4.093, 0.149, 12.611], [4.042, 1.452, 14.611], [5.997, 2.852, 14.596], [5.967, 4.243, 12.623], [3.998, 5.598, 8.789], [4.028, 7.087, 10.669], [5.99, 8.516, 10.679], [5.985, 10.029, 8.88], [4.092, 5.726, 12.628], [3.951, 6.993, 14.621], [5.889, 8.624, 14.638], [5.982, 10.046, 12.522], [8.014, 0.046, 16.592], [8.018, 1.408, 18.64], [2.015, 2.823, 18.72], [2.023, 4.125, 16.668], [7.993, -0.021, 20.639], [7.993, 1.397, 22.645], [2.002, 2.814, 22.661], [2.0, 4.256, 20.685], [7.991, -0.008, 24.66], [7.988, 1.399, 26.67], [1.997, 2.81, 26.661], [2.0, 4.218, 24.664], [7.988, -0.002, 28.683], [7.995, 1.389, 30.713], [1.993, 2.848, 30.677], [1.995, 4.219, 28.653], [8.002, 5.508, 16.751], [8.006, 7.04, 18.66], [2.006, 8.482, 18.638], [2.038, 9.898, 16.629], [7.991, 5.662, 20.682], [7.99, 7.05, 22.687], [1.999, 8.458, 22.667], [1.998, 9.86, 20.662], [7.991, 5.63, 24.674], [7.986, 7.047, 26.668], [1.996, 8.462, 26.662], [2.0, 9.875, 24.662], [7.988, 5.638, 28.666], [7.992, 7.04, 30.673], [1.991, 8.492, 30.677], [1.994, 9.875, 28.659], [3.997, 0.093, 16.634], [3.981, 1.407, 18.691], [5.988, 2.791, 18.648], [5.974, 4.168, 16.621], [4.002, -0.039, 20.662], [3.999, 1.394, 22.654], [5.995, 2.815, 22.646], [6.002, 4.231, 20.638], [3.996, -0.007, 24.665], [3.995, 1.399, 26.67], [5.99, 2.815, 26.67], [5.993, 4.217, 24.66], [3.99, -0.002, 28.678], [3.979, 1.386, 30.706], [5.985, 2.818, 30.707], [5.988, 4.215, 28.683], [3.988, 5.612, 16.595], [3.993, 7.043, 18.607], [5.998, 8.458, 18.669], [5.986, 10.013, 16.788], [4.006, 5.654, 20.639], [4.003, 7.05, 22.658], [5.998, 8.463, 22.687], [6.002, 9.85, 20.68], [3.997, 5.634, 24.662], [3.996, 7.047, 26.67], [5.991, 8.468, 26.67], [5.993, 9.88, 24.674], [3.99, 5.641, 28.682], [3.983, 7.041, 30.704], [5.989, 8.467, 30.67], [5.988, 9.875, 28.669]]}, "run_times": ["r²SCAN+rVV10 relaxation of a strained layer in VASP, 2 runs (4 to 32 atoms): 65 to 1,133 s each on 16 vCPUs (AMD EPYC, Intel Xeon).", "r²SCAN and HSE06 levels of a strained layer in VASP, 2 runs (4 to 32 atoms): 246 to 687 s each on 16 vCPUs (AMD EPYC, Intel Xeon).", "r²SCAN levels of a strained layer, without and with spin–orbit coupling, in VASP, 2 runs (4 to 32 atoms): 62 to 279 s each on 16 vCPUs (AMD EPYC, Intel Xeon).", "r²SCAN relaxation of the superlattice in VASP (128 atoms): 1,914 s on 60 vCPUs (AMD EPYC)."]}